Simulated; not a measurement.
{"formula": "Fe5Si", "space_group": "P-3m1", "property": "surface energy and work function", "of": {"face": "(0 0 0 1)", "termination": "half a plane of Si, with Fe at 0.87 Å beneath it as cut"}, "method": {"name": "r²SCAN on a slab", "program": "dft", "known_error": "In our r²SCAN tests on four faces of Fe and Ni, work functions were 0.25 to 1.0 eV too low, and Fe's mean surface energy matched measurement; other magnets' are untested."}, "notes": ["The slab was started in the crystal's magnetic order, and no other was tried at the face.", "The surface stress is rough: in our test on one face of a metal, it went from 0.8 to 1.9 N/m with the mesh and the thickness.", "The moments are sizes, for each element's outermost atoms, however deep those lie. Each is within a sphere whose radius is about 0.4 of its atom's shortest bond, so a change in that bond at the face changes the value by that alone.", "The cut leaves half of one plane on each side, and a face that ends in a whole plane can have very different values.", "The cut breaks 50.4 Fe–Si (2.47 to 2.81 Å) and 36.0 Fe–Fe (2.47 to 2.89 Å) bonds per nm², for the two new faces together.", "The slab is bare and stoichiometric. A learned potential (PET-OMat) chose its cut and starting positions, from which r²SCAN relaxed it. A reconstruction may have been missed, and no other thickness was tried.", "The remaining notes are on the crystal's structure and ground state.", "r²SCAN puts the magnetic metals Cr, Fe and Co too low in energy beside many of their compounds, so one that has been made can seem unstable, most of all where that element is among its competing phases.", "r²SCAN can give a metal moments that are too large, or that the real one lacks, and can choose the wrong order."], "values": {"surface_energy_J_per_m2": 2.36, "work_function_eV": 4.58, "tensile_surface_stress_averaged_over_directions_N_per_m": 1.4, "outer_atoms_move_out_from_slab_middle_A": {"Si": -0.28}, "moment_within_spheres_of_topmost_atoms_μB": {"Fe": 2.92}, "their_moment_within_spheres_in_the_crystal_μB": {"Fe": 2.47}}, "structure": {"cell": {"a": 4.006, "c": 4.949}, "sites": [["Fe", "1a", 0, 0, 0], ["Fe", "2d", "1/3", "2/3", 0.1762], ["Fe", "2d", "1/3", "2/3", 0.6751], ["Si", "1b", 0, 0, 0.5]], "relaxed_in": "r²SCAN", "starting_structure": "a calculated one from the Alexandria database", "slab": {"atoms": 36, "thickness_A": 14.8, "surface_cell": {"a": 4.01, "b": 6.94, "gamma": 90.0}}}, "ground_state": {"method": "r²SCAN", "program": "dft", "energy_above_hull_meV_per_atom": 1, "magnetic_order": "ferromagnetic"}, "notes_on_the_results": {"notes": ["Another cut of this face gives 2.47 J/m², as the mean of its two sides.", "Another cut of this face gives 2.46 J/m², as the mean of its two sides."]}, "run_times": {"this_property": ["The learned potential PET-OMat, first guess at the structure, which DFT may not use (6 atoms): 7 s on 4 vCPUs (Intel Xeon).", "The learned potential PET-OMat, screening and relaxations of candidate slabs, 3 runs (at most 96 atoms): from 30 s (1 face) to 3.1 min (14 faces) on 16 vCPUs, summing to 4.3 min.", "r²SCAN relaxation in a fixed cell, 2 runs (spin-polarised, cell with vacuum, 5 steps): 5 s (18 atoms, 81 k-points) and 6 s (36 atoms, 45 k-points) on one H100 GPU.", "r²SCAN relaxation in a fixed cell, 3 runs (spin-polarised, cell with vacuum): from 62 s (18 atoms, 72 k-points, 6 steps) to 3.4 min (36 atoms, 54 k-points, 5 steps) on 16 vCPUs (Intel Xeon), summing to 6.2 min.", "r²SCAN single point, 6 runs (spin-polarised): from 55 s (6 atoms, 2,926 k-points) to 6.4 min (36 atoms, 112 k-points, cell with vacuum) on 16 vCPUs (Intel Xeon), summing to 16 min.", "r²SCAN single point, 3 runs (spin-polarised): from 49 s (6 atoms, 14×14×14 k-mesh) to 4.7 min (6 atoms, 3,234 k-points) on 4 vCPUs, summing to 6.4 min.", "Together these used 7.5 vCPU-hours and 11 s of an H100.", "These runs were for 5 cuts of its faces together."]}}